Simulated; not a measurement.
{"step": "Ti(N(CH3)2)2* + H* → Ti(N(CH3)2)* + HN(CH3)2*", "face": "Ti₅Si₃(0001)", "about": "Part of a network of reactions for the thermal atomic layer deposition of Ti5Si3 on itself. The slab was cut from the crystal at rev-vdW-DF2's lattice (a = 7.444, c = 5.105 Å), and is 7.7 Å thick, with its lowest 53% of atoms held and Si and Ti outermost. In rev-vdW-DF2 it had the lowest surface energy of 13 endings of 3 low-index faces that aren't polar, each in its smallest cell, at chemical potentials midway between those of the film's equilibria with its two neighbouring solids. It's a magnet in rev-vdW-DF2, with up to 0.3 μB on an atom, and the learned potentials that proposed its structures take no spin. In rev-vdW-DF2's tests of this slab with Cl, CO and an adatom, a finer k-mesh than the energies' moved an energy of adsorption by up to 0.005 eV (0.2%), and more held layers by 0.08 eV (3.8%), where the percentages are of those energies' mean size. The moments lie in the slab's held underside, and the calculated crystal has none. They vary by a few μB a cell with the method and the k-mesh, at little cost in energy. r²SCAN+rVV10 would make the clean slab a stronger magnet, and 10 meV an atom lower than without spin, but that state isn't used.", "method": "Plane-wave PAW DFT in our DFT code. rev-vdW-DF2 made the structures and vibrations, from starts that learned potentials proposed, and r²SCAN+rVV10, optB88-vdW and RPBE are single points on those structures. optB88-vdW is close kin to rev-vdW-DF2, so their agreement shows little, and RPBE has no dispersion, so it binds large fragments too weakly. A star marks what is adsorbed. Each fragment is alone in its cell on a clean face, where a film that grows is crowded and rough. Energies are electronic, with no zero-point energy unless they say so. The slab is Ti54Si36, with its lowest 48 atoms held, in a cell of 1.44 nm² by 25 Å, with a dipole correction. Its k-mesh is 2×2 shifted for structures and 3×3 shifted for energies, which are extrapolated from a Gaussian smearing of 0.2 eV. Each energy had a search for lower electronic states. rev-vdW-DF2's also tested for a magnet, and the other methods have spin only where it found one. Wavenumbers are with the slab held still, so by the reduced mass the stretch of a bond to one of its atoms is too low, by up to about half where that atom is much the lighter. Reactants and products are each at their lowest found, and apart, from runs that aren't among those timed here. Atoms count as bonded within 1.22 times the sum of their covalent radii plus 0.1 Å, and hollows of different stacking aren't told apart.", "search": "The learned potential PET-MAD began 18 scans and 40 guesses with the bonds half made, and refined the lowest. Another learned potential climbed from 32 copies of the lowest tops. DFT tried 2 of the lowest paths, and a lower one may exist. Moves between sites and conformers are taken to be faster than the step. One calculator jumped between all these structures, which is the likely cause of any warning on its trajectory's energy.", "known_errors": ["Against 15 barriers of small molecules on Ru, Rh, Ir and NiAl, derived from measurements (three are those of functionals that match molecular beams, one of them RPBE), the mean absolute error was 0.41 eV (46% of the mean size) in rev-vdW-DF2, 0.50 (55%) in r²SCAN+rVV10, 0.35 (39%) in optB88-vdW and 0.16 (18%) in RPBE. On average rev-vdW-DF2 put the 7 from the gas 0.56 eV (77%) too low, the 5 splittings on the surface 0.29 eV (31%) too low and the 3 recombinations 0.28 eV (22%) too high. In rev-vdW-DF2, 29 differences between them of over 0.2 eV (0.87 on average) were 58% off, and 86% had the right sign. So rev-vdW-DF2 missed our pass mark (0.2 eV and 25%, with differences under 50% off and 85% right in sign). RPBE met it. Trends between faces are barely tested. No measured case had a halogen, a precursor or a large ligand, or was on Mo or a silicide.", "In all 26 whole reactions that were checked against tabulated enthalpies (of metal halides, carbonyls and RuO₄), all four methods put the way from the gaseous precursor to the film too far uphill, by a mean 1.6 to 1.9 eV a molecule (47% to 57% of the mean size). Their spread doesn't show this error, and how it's shared among the steps is unknown.", "A random 162 steps were searched again on PET-MAD alone, about three times as hard and from another seed. In rev-vdW-DF2 its top was over 0.1 eV lower (about 14% of a typical barrier) in 24, and that much higher in 11. Only 10 of the lower ones were converged saddles that lead to the products, and those were at most 0.5 eV lower.", "As a test of the program alone, VASP made r²SCAN+rVV10 single points on the same structures for 1099 steps of smaller fragments without spin. Its barriers differed from our DFT code's by a mean 0.004 eV (0.6% of their mean size), and by at most 0.03."], "outcome": "The top is a saddle that was converged on DFT's forces, with a negative curvature along its mode. DFT relaxations from its two sides gave the structures before and after it. Those could stop at 0.05 eV/Å, so either may be a shelf and no true minimum. It's the highest point of a path of several stages, not all of which DFT followed.", "top_above_the_reactants_eV": {"rev-vdW-DF2": 2.14, "r²SCAN+rVV10": 2.28, "optB88-vdW": 2.15, "RPBE": 1.91, "range": "0.37 eV, 17% of their mean size (0.14 eV without RPBE)"}, "reaction_energy_eV": {"rev-vdW-DF2": 1.58, "r²SCAN+rVV10": 1.68, "optB88-vdW": 1.6, "RPBE": 1.24, "range": "0.44 eV, 29% of their mean size (0.10 eV without RPBE)", "signs": "agree"}, "rates": {"about": "By transition-state theory, at kT/h over the highest in free energy of the top and the two sides, with no tunnelling, diffusion or count of equivalent paths. Where two fragments meet, a constant is per site, and is to be multiplied by both coverages. The adsorbate's atoms vibrate harmonically on a rigid slab, with imaginary modes and those under 50 cm⁻¹ raised to that, which understates the entropy of what is loosely bound.", "°C": [200, 300, 400], "forward": {"rev-vdW-DF2_zero_point_change_to_the_top_eV": 0.02, "rev-vdW-DF2_prefactor_over_the_top_at_300_°C_per_s": "4.9e+13", "log10_rate_constant_per_s": {"rev-vdW-DF2": [-9.4, -5.3, -2.4], "r²SCAN+rVV10": [-10.9, -6.5, -3.4], "optB88-vdW": [-9.5, -5.4, -2.5], "RPBE": [-6.9, -3.3, -0.7], "range": [4.0, 3.2, 2.7], "range_without_RPBE": [1.5, 1.2, 1.0]}}, "backward": {"rev-vdW-DF2_zero_point_change_to_the_top_eV": -0.17, "rev-vdW-DF2_prefactor_over_the_top_at_300_°C_per_s": "1.3e+13", "log10_rate_constant_per_s": {"rev-vdW-DF2": [8.8, 9.7, 10.3], "r²SCAN+rVV10": [8.4, 9.3, 10.0], "optB88-vdW": [9.0, 9.8, 10.4], "RPBE": [7.7, 8.7, 9.5], "range": [1.3, 1.1, 0.9], "range_without_RPBE": [0.6, 0.5, 0.4]}}}, "in_rev-vdW-DF2": {"apart": {"Ti(N(CH3)2)2*": "Ti to 3 Si and 3 Ti; C to 1 Ti; H to 1 Ti; N to 1 Ti (×2)", "H*": "H to 3 Ti", "Ti(N(CH3)2)*": "Ti to 3 Si and 4 Ti; N to 1 Ti; C to 1 Ti; H to 1 Ti", "HN(CH3)2*": "N to 1 Ti"}, "along_the_path": {"before": {"eV_against_the_top_on_the_structures_mesh": -2.11, "parting_Ti1–N15_Å": 2.11, "forming_N15–H20_Å": 2.95, "bonded": "Ti to 3 Si and 3 Ti; N to 1 Ti (×2); H to 3 Ti"}, "top": {"eV_against_the_top_on_the_structures_mesh": 0.0, "parting_Ti1–N15_Å": 2.23, "forming_N15–H20_Å": 1.33, "bonded": "Ti to 3 Si and 3 Ti; N to 1 Ti (×2); H to 1 Ti"}, "after": {"eV_against_the_top_on_the_structures_mesh": -0.58, "parting_Ti1–N15_Å": 2.27, "forming_N15–H20_Å": 1.03, "bonded": "Ti to 3 Si and 4 Ti; N to 1 Ti"}}, "at_the_top": {"bonds_to_the_slab_Å": {"Ti1–Si(s)": [2.54, 2.77, 2.85], "Ti1–Ti(s)": [2.6, 2.96, 2.96], "N6–Ti(s)": [2.19], "N15–Ti(s)": [2.37], "H20–Ti(s)": [1.89]}, "own_bonds_Å": {"Ti1–N6": 2.14, "C2–N6": 1.48, "N6–C7": 1.48, "Ti1–N15": 2.23, "C11–N15": 1.49, "N15–C16": 1.48, "N15–H20": 1.33}, "bader_charge_e": 0.12, "bader_charges_e": {"Ti1": 1.26, "C2": 0.29, "N6": -1.18, "C7": 0.29, "C11": 0.27, "N15": -1.07, "C16": 0.28}, "work_function_eV": {"clean": 4.54, "with_it": 3.61}, "d_band_centre_of_the_bonded_atoms_when_clean_eV": 1.04, "moment_of_the_cell_μB": {"clean": 2.07, "with_it": 3.36}, "largest_move_of_a_slab_atom_Å": 0.31, "wavenumbers_cm-1": "1173i 81 85 91 97 111 129 149 160 174 193 202 210 225 229 254 262 284 344 389 467 486 811 871 880 998 999 1064 1068 1072 1101 1107 1119 1182 1188 1371 1375 1400 1404 1414 1421 1424 1430 1430 1439 1444 1446 1590 2855 2864 2884 2900 2902 2916 2950 2964 2980 2999 3008 3022", "structure_Å": "Ti1 0.00 0.00 1.31; C2 1.34 2.27 2.94; H3 0.95 2.01 3.94; H4 0.58 2.88 2.42; H5 2.24 2.90 3.09; N6 1.66 1.05 2.16; C7 2.62 0.28 2.98; H8 2.92 -0.65 2.48; H9 3.54 0.87 3.17; H10 2.18 0.03 3.97; C11 -2.15 -0.83 3.15; H12 -2.02 -1.79 2.63; H13 -3.14 -0.82 3.64; H14 -1.38 -0.73 3.94; N15 -2.03 0.30 2.19; C16 -2.27 1.56 2.93; H17 -1.59 1.63 3.79; H18 -2.10 2.42 2.27; H19 -3.31 1.60 3.29; H20 -3.17 0.01 1.56; Ti(s) 0.15 -0.24 -1.28; Ti(s) 2.23 1.52 0.10; Ti(s) -2.53 0.64 -0.10; Si(s) 2.24 -1.14 -0.03; Si(s) -1.60 -1.75 -0.13; Si(s) -0.26 2.04 -0.17"}}, "doubts": ["Some of these results are doubtful; see the notes after them."], "notes_on_the_results": {"doubts": ["Ti(N(CH3)2)2* has no spin in r²SCAN+rVV10, which would make the slab a stronger magnet. Its energy includes rev-vdW-DF2's change with spin less the clean slab's, of -0.04 eV.", "Ti(N(CH3)2)2* had the program's warning on its electronic state: unconfirmed state.", "H* has no spin in r²SCAN+rVV10, which would make the slab a stronger magnet. Its energy includes rev-vdW-DF2's change with spin less the clean slab's, of -0.03 eV.", "H* had the program's warning on its electronic state: changed order, unconfirmed state.", "Ti(N(CH3)2)* has no spin in r²SCAN+rVV10, which would make the slab a stronger magnet. Its energy includes rev-vdW-DF2's change with spin less the clean slab's, of -0.03 eV.", "Ti(N(CH3)2)* had the program's warning on its electronic state: unconfirmed state.", "HN(CH3)2* has no spin in r²SCAN+rVV10, which would make the slab a stronger magnet. Its energy includes rev-vdW-DF2's change with spin less the clean slab's, of -0.02 eV.", "HN(CH3)2* had the program's warning on its electronic state: unconfirmed state.", "The top has no spin in r²SCAN+rVV10, which would make the slab a stronger magnet. Its energy includes rev-vdW-DF2's change with spin less the clean slab's, of -0.03 eV.", "The top had the program's warning on its electronic state: unconfirmed state."]}, "run_times": ["a search for a fragment's poses with the learned potential PET-MAD (109 atoms): 948 s on 16 vCPUs (Intel Xeon).", "a search for a step's saddles with the learned potential PET-MAD (110 atoms): 3,080 s on 16 vCPUs (AMD EPYC).", "rev-vdW-DF2 search for a saddle and its ends in our DFT code, with the learned potential PET-MAD choosing the steps (110 atoms): 3,355 s on 16 vCPUs (AMD EPYC).", "rev-vdW-DF2 relaxation of a slab in our DFT code (90 atoms): 360 s on 16 vCPUs (AMD EPYC).", "rev-vdW-DF2 single point on a slab in our DFT code, with a search for lower electronic states, 4 runs (90 to 110 atoms): 38 to 9,352 s each on 16 vCPUs (AMD EPYC, Intel Xeon).", "r²SCAN+rVV10 single point on a slab in our DFT code, with a search for lower electronic states, 2 runs (90 to 110 atoms): 334 to 409 s each on 16 vCPUs (Intel Xeon).", "optB88-vdW single point on a slab in our DFT code, with a search for lower electronic states (90 atoms): 889 s on 16 vCPUs (AMD EPYC).", "RPBE single point on a slab in our DFT code, with a search for lower electronic states (90 atoms): 1,175 s on 16 vCPUs (AMD EPYC).", "searches for saddles and their ends with a learned potential, and not DFT (110 atoms): 25 s on one shared H100.", "rev-vdW-DF2 single point on a slab in our DFT code, with a search for lower electronic states (110 atoms): 962 s on 32 vCPUs (AMD EPYC).", "optB88-vdW single point on a slab in our DFT code, with a search for lower electronic states (110 atoms): 769 s on 32 vCPUs (AMD EPYC).", "RPBE single point on a slab in our DFT code, with a search for lower electronic states (110 atoms): 425 s on 32 vCPUs (AMD EPYC).", "rev-vdW-DF2 force constants of an adsorbate by finite differences in our DFT code, 4 runs (110 atoms): 1,348 to 1,894 s each on 16 vCPUs (AMD EPYC, Intel Xeon)."]}